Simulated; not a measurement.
{"formula": "Tl3Mn2USe6", "space_group": "C2/m", "property": "band gap", "method": {"name": "HSE06, without phonons or spin–orbit coupling", "program": "dft", "known_error": "We have no test on such magnets, and in our tests on four magnetic dioxides of actinides HSE06 missed the measured gap by 0.3 eV on average."}, "notes": ["The least direct gap is taken within one spin.", "HSE06's band edges were sought on its k-mesh, at points where the ground state's bands lie at or near their edges, and where its own levels pointed to a narrower gap. So a place that symmetry doesn't fix is usually taken from those bands, and is only rough.", "HSE06 can hold up moments and open a false gap in a compound that is really a metal, as many with one d electron or a mixed valence are.", "Spin–orbit coupling, which is left out, splits a partly filled f shell, and may change this gap markedly.", "Coordinates of k are in the reciprocal axes of the conventional cell.", "The remaining notes are on the crystal's structure and ground state.", "A partly filled 5f shell has several states in r²SCAN, and a calculation can end in one that is up to 0.1 eV per atom above the lowest, with another gap and another ranking of the magnetic orders.", "The ground state's moments on uranium are the spins alone, without the orbital moments that spin–orbit coupling brings. The real moments on uranium, and their order, may be quite different, or they may vanish.", "r²SCAN puts the filled 5f levels of uranium too high and the empty ones too low, so the real gap may be much wider than r²SCAN's.", "r²SCAN+rVV10 can choose the wrong magnetic order, or give one to a crystal that really has none."], "caution": "The crystal's structure or ground state is in some doubt; see the notes after the results.", "structure": {"cell": {"a": 6.815, "b": 11.8, "c": 8.047, "beta": 106.38}, "sites": [["Tl", "2a", 0, 0, 0], ["Tl", "4g", 0, 0.3352, 0], ["Mn", "4h", 0, 0.1669, 0.5], ["U", "2d", 0, 0.5, 0.5], ["Se", "4i", 0.2277, 0, 0.6983], ["Se", "8j", 0.2348, 0.3311, 0.6982]], "relaxed_in": "r²SCAN+rVV10", "starting_structure": "a calculated one from the Alexandria database"}, "values": {"band_gap_eV": 1.16, "gap_type": "between opposite spins", "valence_top_at": "zone-boundary point k = (0, 0, 0.5)", "conduction_bottom_at": "near k = (0.67, 0, −0.29)", "least_direct_gap_eV": 1.27, "least_direct_gap_at": "near k = (0.66, 0, −0.36)", "band_gap_with_spin_orbit_eV": null}, "ground_state": {"method": "r²SCAN+rVV10", "program": "dft", "energy_above_hull_meV_per_atom": 0, "band_gap_eV": 0.54, "band_gap_with_spin_orbit_eV": 0.55, "magnetic_order": "ferromagnetic", "kind_of_order_is_decided_in_this_method": false}, "notes_on_the_results": {"notes": ["The valence top is in the minority spin, and the conduction bottom in the other.", "HSE06 with spin–orbit coupling isn't set up here for magnets. The change that the coupling makes in r²SCAN+rVV10 would leave a gap of 1.16 eV, but what it does to this partly filled shell there needn't hold in HSE06.", "The remaining notes are on the crystal's structure and ground state.", "The magnetic order is undecided, since the lowest states are too close to rank with confidence.", "The gap depends on the order: in r²SCAN+rVV10 and on the same k-points, another state, with opposed spins and no net moment, has a gap that is 0.11 eV wider."]}, "run_times": {"this_property": ["HSE06 single point with band energies, 2 runs (12 atoms, 3×3×3 k-mesh, bands at 11 k-points, spin-polarised): 4.2 to 11 min each on 16 vCPUs.", "PBEsol+U single point, 2 runs (12 atoms, 12 k-points, spin-polarised): 13 to 31 s each on 4 vCPUs (Intel Xeon).", "PBEsol+U search for the lowest filling of the orbitals (12 atoms, 12 k-points, spin-polarised, light settings): 68 s on 4 vCPUs (Intel Xeon).", "Together these used 4.1 vCPU-hours."]}}